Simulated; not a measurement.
{"formula": "BiSb3S6", "space_group": "P2_1/m", "property": "Seebeck coefficient against doping and temperature", "of": {"carriers": "holes"}, "method": {"name": "Boltzmann equation at a constant relaxation time, on HSE06's bands with spin–orbit coupling, as our own script fitted them to its levels and r²SCAN's", "program": "The DFT code and BoltzTraP2 26.3.1", "known_error": "In our tests on 16 doped crystals with gaps under 1 eV in r²SCAN, it missed 66 measured coefficients by 20 μV/K in the median, and nine in ten by under 70. Our checks add no k-points between the lines that a note describes, so a value can occasionally be off by several times what they show, above all where many bands cross near an edge, as in a supercell."}, "notes": ["Each mass is that of one parabolic band with as many holes and the same conductivity or Seebeck coefficient.", "The values without an axis are for grains of all orientations side by side. In so low a symmetry the axes are the conductivity's principal ones, which are found anew at each doping and temperature.", "While one sign of carrier conducts, the coefficient depends on how the relaxation time changes with energy, and not on its length. The second set of values has scattering in proportion to the density of states, which in doped crystals missed measurements by more, nearly always falling short, and sometimes had the wrong sign.", "The highest power factor is sought among the dopings of 10¹⁷ to 10²¹ per cm³ that give the coefficient the carriers' own sign, and leave the Fermi level within 0.5 eV of the gap.", "Doping only moves the Fermi level in the static crystal's bands, which is crude at 10²¹ per cm³. Phonon drag and polarons are left out, and whether the crystal can be so doped or so heated isn't calculated.", "The remaining notes are on the crystal's structure and ground state.", "Without spin–orbit coupling, a narrow gap in r²SCAN+rVV10 of a compound of Sb, Te, Hg or Tl can be too wide as well as too narrow.", "With spin–orbit coupling a gap in r²SCAN+rVV10 is usually too narrow, so it needn't be nearer the real one than the gap without."], "caution": "Some of these results are doubtful; see the notes after them.", "structure": {"cell": {"a": 11.314, "b": 3.868, "c": 11.591, "beta": 100.21}, "sites": [["Bi", "2e", 0.1803, 0.25, 0.0144], ["Sb", "2e", 0.3419, 0.25, 0.4112], ["Sb", "2e", 0.5783, 0.25, 0.1589], ["Sb", "2e", 0.9665, 0.25, 0.6916], ["S", "2e", 0.1245, 0.25, 0.4525], ["S", "2e", 0.2715, 0.25, 0.7945], ["S", "2e", 0.62, 0.25, 0.4437], ["S", "2e", 0.6159, 0.25, 0.9572], ["S", "2e", 0.7844, 0.25, 0.7751], ["S", "2e", 0.9591, 0.25, 0.1152]], "relaxed_in": "r²SCAN+rVV10", "starting_structure": "a calculated one from the Alexandria database"}, "values": {"net_doping_per_cm3": [1e+18, 1e+19, 1e+20, 1e+21], "seebeck_coefficient_microvolt_per_K": {"300 K": [609, 411, 214, 22], "600 K": [658, 460, 260, 64], "900 K": [668, 491, 292, 103]}, "seebeck_coefficient_with_scattering_by_density_of_states_microvolt_per_K": {"300 K": [603, 406, 217, 29], "600 K": [668, 470, 271, 45], "900 K": [613, 486, 286, 64]}, "seebeck_coefficient_by_axis_microvolt_per_K": {"best conducting": {"300 K": [614, 416, 221, 37], "600 K": [673, 474, 276, 77], "900 K": [679, 506, 308, 113]}, "second": {"300 K": [599, 401, 201, -4], "600 K": [635, 437, 236, 40], "900 K": [645, 464, 265, 87]}, "third": {"300 K": [619, 420, 223, 7], "600 K": [662, 463, 262, 49], "900 K": [676, 488, 288, 88]}}, "conductivity_over_relaxation_time_1e18_per_ohm_m_s": {"300 K": [0.015, 0.15, 1.5, 13], "600 K": [0.015, 0.15, 1.5, 13], "900 K": [0.014, 0.14, 1.4, 12]}, "conductivity_over_relaxation_time_by_axis_1e18_per_ohm_m_s": {"best conducting": {"300 K": [0.02, 0.2, 2.0, 24], "600 K": [0.022, 0.22, 2.2, 24], "900 K": [0.023, 0.22, 2.2, 23]}, "second": {"300 K": [0.017, 0.17, 1.7, 9.9], "600 K": [0.015, 0.15, 1.4, 9.3], "900 K": [0.013, 0.12, 1.2, 8.8]}, "third": {"300 K": [0.0071, 0.072, 0.73, 6.1], "600 K": [0.0074, 0.074, 0.74, 6.0], "900 K": [0.0072, 0.071, 0.7, 5.8]}}, "undoped_seebeck_coefficient_microvolt_per_K": {"600 K": -633, "900 K": -387}, "undoped_seebeck_coefficient_with_scattering_by_density_of_states_microvolt_per_K": {"600 K": -974, "900 K": -618}, "undoped_seebeck_coefficient_by_axis_microvolt_per_K": {"best conducting": {"600 K": -726, "900 K": -460}, "second": {"600 K": -556, "900 K": -313}, "third": {"600 K": -341, "900 K": -149}}, "undoped_conductivity_over_relaxation_time_1e18_per_ohm_m_s": {"600 K": 4.4e-05, "900 K": 0.0036}, "undoped_conductivity_over_relaxation_time_by_axis_1e18_per_ohm_m_s": {"best conducting": {"600 K": 7.8e-05, "900 K": 0.0068}, "second": {"600 K": 3.9e-05, "900 K": 0.0028}, "third": {"600 K": 1.4e-05, "900 K": 0.0012}}, "undoped_carriers_of_each_sign_per_cm3": {"600 K": 630000000000000.0, "900 K": 6.3e+16}, "fermi_level_below_the_valence_band_top_eV": {"300 K": [-0.12, -0.06, 0.01, 0.19], "600 K": [-0.29, -0.17, -0.04, 0.18], "900 K": [-0.47, -0.29, -0.1, 0.17]}, "conductivity_mass_in_electron_masses": {"300 K": [1.9, 1.9, 1.9, 2.1], "600 K": [1.9, 1.9, 1.9, 2.2], "900 K": [2.0, 2.0, 2.0, 2.3]}, "seebeck_mass_in_electron_masses": {"300 K": [2.4, 2.4, 2.3, 0.74], "600 K": [1.8, 1.8, 1.7, 1.1], "900 K": [1.5, 1.5, 1.5, 1.2]}, "highest_power_factor_over_relaxation_time_1e10_W_per_m_K2_s": {"300 K": 7.2, "600 K": 12, "900 K": 16}, "doping_at_that_power_factor_per_cm3": {"300 K": 2e+20, "600 K": 3e+20, "900 K": 4e+20}, "seebeck_coefficient_at_that_power_factor_microvolt_per_K": {"300 K": 168, "600 K": 179, "900 K": 176}, "gap_of_these_bands_eV": 1.24}, "ground_state": {"method": "r²SCAN+rVV10", "program": "dft", "energy_above_hull_meV_per_atom": 22, "magnetic_order": "none"}, "notes_on_the_results": {"notes": ["The bands are r²SCAN's, corrected by a fit to HSE06's own levels at 36 k-points. Near the edges the fit misses a point that is left out of it by about 5 meV, on average.", "The bands have a gap of 1.24 eV, against a gap of 0.89 eV in r²SCAN with spin–orbit coupling.", "Within 0.3 eV of their top, the valence bands have maxima at the zone-boundary point k = (0, 0, 0.5) (one valley) and at the zone-boundary point k = (0.5, 0, 0) (one valley, 0.23 eV lower). Here k is in the reciprocal axes of the conventional cell. Valleys with a barrier of under 15 meV between them count as one. Where two bands cross, the interpolation can make the crossing look like a valley.", "The sums count the calculated bands' states within 1.2 eV of the band edges, with BoltzTraP2's limit on the Fermi function's argument (fd._FD_XMAX) set to 60. For the second set, our script finds the mean squared velocity at each energy in bins of 0.005 meV, on up to eight randomly shifted k-meshes.", "BoltzTraP2 interpolated the bands from 461 k-points that symmetry leaves distinct, and misses further points near the edges by about 1 meV. The crystal's lattice planes lie up to 11.4 Å apart, so each k-point near a band edge was put on a line of 12 across the zone, at right angles to those planes. As a check, the sums were repeated with lines of half as many, and with a Fourier series that is smoother from one line to the next, each time with other random shifts. That changes the given tables of Seebeck coefficients and conductivities by 2% or less, with a coefficient's size taken as at least 86 μV/K and at most 500.", "The undoped crystal's own electrons and holes change the coefficient by 10 μV/K or more up to 10¹⁸ per cm³ at 900 K, and the second set's often at heavier doping and lower temperature too. Those values hang on the gap, and on giving electrons and holes the same relaxation time.", "The undoped values hang on the gap, and the coefficient above all on the assumption that electrons and holes have the same relaxation time. At 600 and 900 K they hold only for a perfect crystal, since a real one's defects can outnumber so few carriers. At 300 K so few carriers cross the gap that they aren't given."]}, "run_times": {"this_property": ["r²SCAN single point (20 atoms, 20 k-points): 11 s on 4 vCPUs (AMD EPYC).", "r²SCAN single point (20 atoms, 90 k-points): 12 s on 16 vCPUs (AMD EPYC).", "r²SCAN single point with band energies, 3 runs (20 atoms, 20 k-points): from 8 s (bands at 22 k-points) to 16 s (bands at 72 k-points) on 16 vCPUs (AMD EPYC), summing to 36 s.", "r²SCAN+SOC single point with band energies, 11 runs (20 atoms, 20 k-points): from 12 s (bands at 6 k-points) to 7.3 min (bands at 67 k-points) on 16 vCPUs, summing to 20 min.", "Gaussian-process model of a hybrid's correction to the bands, 3 runs: 2 to 3 s each on 4 vCPUs (AMD EPYC), summing to 7 s.", "HSE06+SOC single point with band energies, 5 runs (20 atoms, 15 k-points, bands at 6 k-points, light settings): 2.1 to 3.2 min each on 32 vCPUs (AMD EPYC), summing to 14 min.", "BoltzTraP2, band interpolation and Boltzmann transport, 3 runs (20 atoms, 14 bands): from 10 s to 10 s (both of those: 461 irreducible k-points) on 4 vCPUs (AMD EPYC), summing to 30 s.", "BoltzTraP2, band interpolation and search for valleys (20 atoms, 14 bands, 197 irreducible k-points): 3 s on 4 vCPUs (AMD EPYC).", "Together these used 13 vCPU-hours."]}}